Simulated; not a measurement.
{"formula": "Cu2MoO4", "space_group": "Fddd", "property": "Seebeck coefficient against doping and temperature", "of": {"carriers": "holes"}, "method": {"name": "Boltzmann equation at a constant relaxation time, on r²SCAN's bands with spin–orbit coupling", "program": "The DFT code and BoltzTraP2 26.3.1", "known_error": "In our only tests with gaps over 1 eV in r²SCAN, on three oxides and TiCoSb, whose gaps reach 2.2 eV, it fell short of all 14 measured coefficients, typically by a third."}, "notes": ["BoltzTraP2 interpolated the bands from 144 k-points that symmetry leaves distinct, and misses further points near the edges by about 1 meV.", "Each mass is that of one parabolic band with as many holes and the same conductivity or Seebeck coefficient.", "The values without an axis are for grains of all orientations side by side.", "While one sign of carrier conducts, the coefficient depends on how the relaxation time changes with energy, and not on its length. The second set of values has scattering in proportion to the density of states, which in doped crystals missed measurements by more, nearly always falling short, and sometimes had the wrong sign.", "The highest power factor is sought among the dopings of 10¹⁷ to 10²¹ per cm³ that give the coefficient the carriers' own sign, and leave the Fermi level within 0.5 eV of the gap.", "Doping only moves the Fermi level in the static crystal's bands, which is crude at 10²¹ per cm³. Phonon drag and polarons are left out, and whether the crystal can be so doped or so heated isn't calculated.", "The remaining notes are on the crystal's structure and ground state.", "r²SCAN binds monovalent Cu in oxides too weakly against divalent Cu and the metal, by about 0.1 eV for each Cu atom in our test against measurement. So it makes Cu₂O unstable against CuO and Cu, though the real one is stable.", "r²SCAN puts Cu's and Ag's filled d levels too high, so such a compound's gap is typically 0.8 to 1.5 eV too narrow, and can close."], "caution": "Some of these results are doubtful; see the notes after them.", "structure": {"origin_choice": 2, "cell": {"a": 8.917, "b": 9.26, "c": 9.949}, "sites": [["Cu", "16g", 0.125, 0.125, 0.4927], ["Mo", "8a", 0.125, 0.125, 0.125], ["O", "32h", -0.0133, 0.267, 0.4833]], "relaxed_in": "r²SCAN", "starting_structure": "a calculated one from the Open Quantum Materials Database"}, "values": {"net_doping_per_cm3": [1e+18, 1e+19, 1e+20, 1e+21], "seebeck_coefficient_microvolt_per_K": {"300 K": [556, 359, 173, 49], "600 K": [646, 448, 254, 90], "900 K": [697, 500, 304, 124]}, "seebeck_coefficient_with_scattering_by_density_of_states_microvolt_per_K": {"300 K": [502, 306, 128, 14], "600 K": [589, 391, 199, 34], "900 K": [639, 441, 245, 63]}, "seebeck_coefficient_by_axis_microvolt_per_K": {"a": {"300 K": [556, 359, 173, 48], "600 K": [646, 448, 254, 89], "900 K": [697, 500, 304, 125]}, "b": {"300 K": [556, 359, 173, 47], "600 K": [646, 448, 254, 90], "900 K": [697, 501, 305, 126]}, "c": {"300 K": [555, 358, 173, 50], "600 K": [646, 448, 254, 90], "900 K": [697, 499, 303, 122]}}, "conductivity_over_relaxation_time_1e18_per_ohm_m_s": {"300 K": [0.017, 0.17, 1.7, 14], "600 K": [0.016, 0.15, 1.5, 12], "900 K": [0.013, 0.12, 1.2, 9.6]}, "conductivity_over_relaxation_time_by_axis_1e18_per_ohm_m_s": {"a": {"300 K": [0.013, 0.13, 1.3, 10], "600 K": [0.012, 0.12, 1.2, 9.1], "900 K": [0.0095, 0.095, 0.93, 7.3]}, "b": {"300 K": [0.013, 0.13, 1.3, 10], "600 K": [0.012, 0.12, 1.1, 8.9], "900 K": [0.0093, 0.093, 0.91, 7.1]}, "c": {"300 K": [0.026, 0.26, 2.5, 21], "600 K": [0.023, 0.23, 2.3, 18], "900 K": [0.019, 0.19, 1.8, 14]}}, "undoped_seebeck_coefficient_microvolt_per_K": {"900 K": 354}, "undoped_seebeck_coefficient_with_scattering_by_density_of_states_microvolt_per_K": {"900 K": 786}, "undoped_seebeck_coefficient_by_axis_microvolt_per_K": {"a": {"900 K": 70}, "b": {"900 K": 20}, "c": {"900 K": 895}}, "undoped_conductivity_over_relaxation_time_1e18_per_ohm_m_s": {"900 K": 0.00057}, "undoped_conductivity_over_relaxation_time_by_axis_1e18_per_ohm_m_s": {"a": {"900 K": 0.00054}, "b": {"900 K": 0.00055}, "c": {"900 K": 0.00063}}, "undoped_carriers_of_each_sign_per_cm3": {"900 K": 3.2e+16}, "fermi_level_below_the_valence_band_top_eV": {"300 K": [-0.1, -0.04, 0.03, 0.2], "600 K": [-0.26, -0.14, -0.01, 0.17], "900 K": [-0.45, -0.27, -0.09, 0.13]}, "conductivity_mass_in_electron_masses": {"300 K": [1.6, 1.6, 1.7, 2.0], "600 K": [1.8, 1.8, 1.9, 2.3], "900 K": [2.3, 2.3, 2.3, 2.9]}, "seebeck_mass_in_electron_masses": {"300 K": [1.6, 1.6, 1.6, 1.6], "600 K": [1.6, 1.6, 1.6, 1.6], "900 K": [1.6, 1.6, 1.6, 1.6]}, "highest_power_factor_over_relaxation_time_1e10_W_per_m_K2_s": {"300 K": 5.2, "600 K": 12, "900 K": 17}, "doping_at_that_power_factor_per_cm3": {"300 K": 2e+20, "600 K": 4e+20, "900 K": 5e+20}, "seebeck_coefficient_at_that_power_factor_microvolt_per_K": {"300 K": 138, "600 K": 157, "900 K": 174}, "gap_of_these_bands_eV": 1.58}, "ground_state": {"method": "r²SCAN", "program": "dft", "energy_above_hull_meV_per_atom": 52, "magnetic_order": "none"}, "notes_on_the_results": {"notes": ["The bands have a gap of 1.58 eV, against a gap of 1.59 eV without spin–orbit coupling.", "Within 0.3 eV of their top, the valence bands have maxima at Γ (one valley).", "The undoped values hang on the gap, and the coefficient above all on the assumption that electrons and holes have the same relaxation time. At 900 K they hold only for a perfect crystal, since a real one's defects can outnumber so few carriers. At 900 K the coefficient can be tens of μV/K off, since the sums count no state over 18 kT from the Fermi level. At 300 and 600 K the gap is too wide for the sums to give them.", "The remaining notes are on the crystal's structure and ground state.", "The crystal's relaxation moved far from the starting structure."]}, "run_times": {"this_property": ["r²SCAN+SOC single point with band energies, 2 runs (14 atoms, 4×4×4 k-mesh): 19 s (bands at 46 k-points) and 39 s (bands at 130 k-points) on 16 vCPUs (AMD EPYC).", "BoltzTraP2, band interpolation and Boltzmann transport (14 atoms, 16 bands, 144 irreducible k-points): 7 s on 4 vCPUs (Intel Xeon).", "BoltzTraP2, band interpolation and search for valleys (14 atoms, 16 bands, 144 irreducible k-points): 2 s on 4 vCPUs (Intel Xeon).", "Together these used 16 vCPU-minutes."]}}